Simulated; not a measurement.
{"formula": "GeSi7", "space_group": "P-43m", "property": "point defect", "of": {"defect": "Sb on Ge's site"}, "method": {"name": "HSE06 supercell at one k-point, with the atoms held where r²SCAN left them after a search in PBEsol, and corrected for its size", "program": "VASP 6.6.1, with our DFT code for the band gap and the permittivities, and pydefect 0.10.1 for the correction", "known_error": "Twenty donors' levels were 0.13 eV from measured ones on average, but the eight deeper than 0.1 eV were 0.3 off and the worst 1.2."}, "notes": ["Charges from +1 to −1 were calculated, in a supercell of 48 atoms whose images lie 9.5 Å apart. There, at one mean-value k-point, away from Γ, VASP relaxed seven defect structures with PBEsol, and then, with r²SCAN, the best at each charge that the defect held. A relaxation stops, often at its first step in the second functional, once it is predicted to gain under 4 meV more in the first or 8 meV in the second, and that gain is counted. One that runs out of steps may have up to 50 meV left. The size correction (after Kumagai and Oba) uses a static permittivity of 12.0.", "Only the nearest neighbours are listed, so longer bonds may be left out.", "A shallow level's depth isn't the hybrid's own, since the model takes its mass and permittivity from the study in r²SCAN."], "caution": "Some of these results are doubtful; see the notes after them.", "structure": {"cell": {"a": 5.469}, "sites": [["Ge", "1a", 0, 0, 0], ["Si", "3c", 0, 0.5, 0.5], ["Si", "4e", 0.2525, 0.2525, 0.2525]], "relaxed_in": "r²SCAN", "starting_structure": "a calculated one from the Materials Project"}, "values": {"host_band_gap_eV": 0.97, "stable_charges": [1, 0], "transition_levels": [{"charges": "+1/0", "above_valence_band_eV": 0.93, "below_conduction_band_eV": 0.03, "kind": "shallow donor"}]}, "ground_state": {"method": "r²SCAN", "program": "our DFT code", "energy_above_hull_meV_per_atom": 4, "magnetic_order": "none"}, "notes_on_the_results": {"notes": ["VASP then ran HSE06 on two of the defect's structures and on the perfect cell, with the atoms held. Those are the states that were stable in r²SCAN or might become so, and the hybrid hasn't tested any other charge. The valence-band top is the perfect cell's highest level, moved by r²SCAN's step from its k-point to the true top, and the gap of 1.0 eV is HSE06's by our DFT code.", "As the Fermi level rises through the gap, the defect's charge goes from +1 to 0. (+1/0) is shallow: no deeper state of its electron was found, and a hydrogen-like model with a calculated band mass of 0.34 free-electron masses binds it by roughly 0.032 eV. No negative state was found to be stable in the gap.", "Counting from the valence-band top, the study from r²SCAN's energies, in the same gap, has (+1/0) shallow, about 0.032 eV from the conduction-band bottom by a hydrogen-like model.", "At a charge of +1, it has 4 Si at 2.56 Å, where Ge had 4 Si at 2.39 Å.", "In HSE06 some of the charge is in a band at a charge of 0, so that state is left out.", "At a charge of −1 the extra electrons spread widely from each of the search's usual starting structures that settled in PBEsol, whose conduction band lies too low. So three distorted starting structures were relaxed again at a k-point where that band lies 0.45 eV higher. None gave a settled structure with those electrons localised in the gap. A DX centre isn't ruled out.", "These further numbers aren't settled. A state at a charge of 0 isn't counted, since some of the charge is in a band. If it is counted, then by HSE06's own states, at +1 and 0, (+1/0) lies 0.03 eV below the conduction-band bottom. The energy of so spread an electron depends on the cell. At its one k-point, the perfect crystal's lowest empty level lies 0.36 eV above the conduction-band bottom, and the electron gains up to 0.13 eV by exchange with itself.", "The remaining notes are on the crystal's structure and ground state.", "At its size, the gap in r²SCAN is typically 20 to 40% too narrow, by our tests, and can be under half the real one."]}, "run_times": {"this_property": ["Our DFT code, r²SCAN single point (8 atoms, 54 k-points): 7 s on 4 vCPUs (Intel Xeon Platinum 8259CL).", "Our DFT code, HSE06 single point with band energies (8 atoms, 5×5×5 k-mesh, bands at 1 k-point): 12 s on 16 vCPUs (AMD EPYC).", "Our DFT code, r²SCAN single point with band energies (8 atoms, 108 k-points, bands at 4 k-points): 5 s on 4 vCPUs (AMD EPYC).", "Our DFT code, r²SCAN DFPT Γ-point phonons, permittivity and Born charges with their ground state (8 atoms, 256 k-points, further k-points of its own for the field's response): 77 s on 4 vCPUs (Intel Xeon 6975P-C).", "pydefect, finite-size charge corrections, 7 runs: 2 s each on 4 vCPUs (AMD EPYC), summing to 14 s.", "Its runs, timed or not, include those on the perfect crystal, and the semilocal search for the defect's structures."]}}